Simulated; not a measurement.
{"formula": "BaMgS2", "space_group": "P2_1/c", "property": "effective masses", "method": {"name": "r²SCAN+rVV10 without spin–orbit coupling or phonons, as the bare bands' conductivity masses, averaged over each edge's carriers at 300 K", "program": "The DFT code and BoltzTraP2 26.3.1", "known_error": "In our tests against HSE06 with spin–orbit coupling, r²SCAN's mean masses were 8% off for the electrons of 12 semiconductors and 13% off for the holes of nine, which were mostly too light."}, "notes": ["A carrier's mass is the harmonic mean over directions.", "The distance to the next band is the least at one k-point, among the states within 0.1 eV of the edge.", "Coordinates of k are in the reciprocal axes of the conventional cell.", "The remaining notes are on the crystal's structure and ground state.", "The gap in r²SCAN+rVV10 is typically 20 to 30% too narrow, by our tests."], "values": {"electron_mass_mₑ": 0.98, "electron_masses_by_direction_mₑ": {"at 13° from [10−1]": 0.6, "at 18° from [101]": 0.91, "along b": 3.2}, "electron_density_of_states_mass_mₑ": 2.0, "effective_density_of_conduction_states_at_300_K_per_cm3": 7.1e+19, "conduction_bottom_at": "near k = (0.5, 0.3, 0)", "distance_to_the_next_conduction_band_eV": 0.0, "hole_mass_mₑ": 0.79, "hole_masses_by_direction_mₑ": {"at 2° from c": 0.29, "at 2° from the normal to the bc plane": 3.9, "along b": 8.4}, "hole_density_of_states_mass_mₑ": 1.9, "effective_density_of_valence_states_at_300_K_per_cm3": 6.8e+19, "valence_top_at": "Γ", "distance_to_the_next_valence_band_eV": 0.0}, "structure": {"cell": {"a": 7.522, "b": 7.996, "c": 6.954, "beta": 104.21}, "sites": [["Ba", "4e", 0.1809, 0.0769, 0.3064], ["Mg", "4e", 0.3609, 0.6661, 0.3552], ["S", "4e", 0.1223, 0.7458, 0.529], ["S", "4e", 0.434, 0.119, 0.7594]], "relaxed_in": "r²SCAN+rVV10", "starting_structure": "a calculated one from the Alexandria database"}, "ground_state": {"method": "r²SCAN+rVV10", "program": "dft", "energy_above_hull_meV_per_atom": 49, "magnetic_order": "none"}, "notes_on_the_results": {"notes": ["The remaining notes are on the crystal's structure and ground state.", "Another structure of this formula, one from OQMD in space group Pmmn, lies 31 meV per atom below the crystal."]}, "run_times": {"this_property": ["r²SCAN+rVV10 single point with band energies, 6 runs (16 atoms, 24 k-points): from 14 s (bands at 245 k-points) to 21 s (bands at 44 k-points) on 16 vCPUs, summing to 1.8 min.", "r²SCAN+rVV10 single point with band energies (16 atoms, 24 k-points, bands at 1 k-point): 11 s on 4 vCPUs (Intel Xeon).", "BoltzTraP2, band interpolation and Boltzmann transport (16 atoms, 4 bands, 773 irreducible k-points): 35 s on 4 vCPUs (AMD EPYC).", "Together these used 32 vCPU-minutes."]}}